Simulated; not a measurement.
{"formula": "YIrZn2", "space_group": "Pnma", "property": "plasma frequency and Fermi velocity", "method": {"name": "r²SCAN", "program": "The DFT code and BoltzTraP2 26.3.1", "known_error": "In our tests on 28 metals, its plasma frequencies missed the measured ones by 13% in the median and were mostly too high, most of all in the magnets Fe and FeSn, at 1.7 and 2.6 times the measured."}, "notes": ["BoltzTraP2 interpolated the bands from 819 irreducible k-points. The sums over the Fermi surface are at 300 K, without spin–orbit coupling. The plasma frequency is Drude's, unscreened. All electrons are taken to have one mean free path λ, which isn't calculated. Correlations that make electrons heavier are left out."], "structure": {"cell": {"a": 7.486, "b": 7.219, "c": 5.424}, "sites": [["Y", "4c", 0.0465, 0.25, 0.1034], ["Ir", "4c", 0.3691, 0.25, 0.8507], ["Zn", "8d", 0.1591, 0.0538, 0.5892]], "relaxed_in": "r²SCAN", "starting_structure": "a calculated one from the Alexandria database"}, "values": {"plasma_frequency_eV": 2.62, "rms_fermi_velocity_1e5_m_per_s": 3.19, "resistivity_times_mean_free_path_1e-16_ohm_m2": 25.1, "lowest_plasma_frequency_eV": 2.22, "highest_plasma_frequency_eV": 3.08, "resistivity_times_mean_free_path_along_best_axis_1e-16_ohm_m2": 17.7, "resistivity_times_mean_free_path_along_worst_axis_1e-16_ohm_m2": 36.2}, "ground_state": {"method": "r²SCAN", "program": "dft", "energy_above_hull_meV_per_atom": 36, "magnetic_order": "none"}, "notes_on_the_results": {"notes": ["The plasma frequency is 3.08 eV along b, 2.49 along a and 2.22 along c, with a root mean square of 2.62. On their own k-mesh, these sums have 0.47 states per eV and atom at the Fermi level.", "The resistivity times λ is 17.7 × 10⁻¹⁶ Ω m² along b, 28.0 along a and 36.2 along c, with a harmonic mean of 25.1."]}, "run_times": {"this_property": ["r²SCAN single point with band energies, 7 runs (16 atoms, 160 k-points): from 17 s (bands at 54 k-points) to 39 s (bands at 325 k-points) on 16 vCPUs, summing to 3.1 min.", "BoltzTraP2, band interpolation and Boltzmann transport, 4 runs (16 atoms, 8 bands): from 2 s (325 irreducible k-points) to 4 s (819 irreducible k-points) on 4 vCPUs (AMD EPYC), summing to 12 s.", "Together these used 50 vCPU-minutes."]}}